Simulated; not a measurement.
{"formula": "TlAg2CrCl8", "space_group": "P2/m", "property": "band gap", "method": {"name": "HSE06, without phonons or spin–orbit coupling, but for the values that name the coupling", "program": "dft", "known_error": "In our tests on 44 magnetic insulators of 3d metals, HSE06 missed the measured gap, mostly an edge of absorption, by 0.7 eV on average, and was usually too wide."}, "notes": ["Whether the gap is direct is judged in the zone of the magnetic cell, which is twice as large as the crystal's primitive cell and folds its bands.", "HSE06 can hold up moments and open a false gap in a compound that is really a metal, as many with one d electron or a mixed valence are.", "That is with the moments along c, and is only an estimate, since a magnet's band edges may be other states in the two methods.", "The remaining notes are on the crystal's structure and ground state.", "r²SCAN+U+rVV10 can choose the wrong magnetic order, or give one to a crystal that really has none."], "caution": "The crystal's structure or ground state is in some doubt; see the notes after the results.", "values": {"band_gap_eV": 1.43, "gap_type": "direct", "least_direct_gap_eV": 1.43, "band_gap_with_spin_orbit_eV": 1.44, "sizes_of_the_largest_moments_within_atomic_spheres_μB": {"Cr": 2.77}}, "structure": {"cell": {"a": 5.956, "b": 7.61, "c": 6.233, "beta": 93.16}, "sites": [["Tl", "1a", 0, 0, 0], ["Ag", "2l", 0.5, 0.2632, 0.5], ["Cr", "1b", 0, 0.5, 0], ["Cl", "2m", 0.2554, 0, 0.3366], ["Cl", "2n", 0.2305, 0.5, 0.3176], ["Cl", "4o", 0.2274, 0.2771, 0.8539]], "relaxed_in": "r²SCAN+U+rVV10 (U = 1 eV on Cr)", "starting_structure": "a calculated one from the Alexandria database"}, "ground_state": {"method": "r²SCAN+U+rVV10", "program": "dft", "energy_above_hull_meV_per_atom": 30, "band_gap_eV": 0.59, "band_gap_with_spin_orbit_eV": 0.6, "magnetic_order": "antiferromagnetic", "kind_of_order_is_decided_in_this_method": false}, "notes_on_the_results": {"notes": ["The gap with spin–orbit coupling is HSE06's, plus the 0.01 eV that the coupling adds to the gap in r²SCAN+U+rVV10 on this structure.", "The coupling changes the ground state's gap by at most a third, and on average narrows its direct gaps by under a third of the least one, so the bands are taken not to be inverted by it.", "The remaining notes are on the crystal's structure and ground state.", "The crystal's strongest bonds, judged by their lengths, formed layers before its relaxation, and now form a three-dimensional network.", "The magnetic order is undecided, since the lowest states are too close to rank with confidence.", "The gap depends on the order: in r²SCAN+U+rVV10 and on the same k-points, another state, with a net moment of 3.0 μB per formula unit, has a gap that is 0.24 eV narrower."]}, "run_times": {"this_property": ["HSE06 single point with band energies (24 atoms, 16 k-points, bands at 2 k-points, spin-polarised): 1.7 min on 32 vCPUs (Intel Xeon)."]}}